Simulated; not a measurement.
{"formula": "Li4AgGaAl2", "space_group": "P-4m2", "property": "optical response and colour of a metal", "method": {"name": "r²SCAN", "program": "dft", "known_error": "In our tests on 21 metals, its reflectance near 633 nm missed the measured one by 4 percentage points in the median, but by 19 to 28 in copper, TiN and AuAl₂, and in an earlier test by 38 in VN."}, "notes": ["The spectrum is that of independent particles, without local fields or spin–orbit coupling. The free electrons' damping isn't calculated, but taken as 0.1 eV. The transitions between bands are smeared by 0.1 eV, and their lifetimes, which would smooth peaks and dips, are left out.", "A reflectance is a flat surface's at normal incidence, and the colour is that of its mirror reflection in daylight. They and ε are means over polarisations. The film is free-standing and has that mean ε, and the sunlight is AM1.5G. The sphere is far smaller than the wavelength, and a value for a range is a mean over photon energy. The dip is the lowest clear local minimum from 390 to 750 nm, and its place is only rough.", "The lowest plasmon is taken as the first energy at which ε₁ rises through zero with an ε₂ under 2, or under 5 if that zero is sharp. The strongest peak of energy loss can lie far higher. Over 8 eV ε₁ often grazes zero, so the plasmon can be many eV wide, and another zero could have counted. Its energy hasn't been tested against measurement."], "values": {"unscreened_plasma_energy_of_free_electrons_eV": 5.85, "least_unscreened_plasma_energy_over_polarisations_eV": 5.57, "polarisation_of_plasmon_and_onset": "none, as they are those of the mean ε", "lowest_plasmon_eV": 12.04, "interband_onset_eV": null, "reflectance_percent": {"450 nm": 49, "550 nm": 38, "633 nm": 38, "650 nm": 39}, "permittivity_at_633_nm": {"ε1": 2.5, "ε2": 7.1}, "dip_in_reflectance": {"wavelength_nm": 600, "reflectance_percent": 34}, "interband_ε2": {"0.5 eV": 64, "0.75 eV": 33, "1 eV": 18, "1.25 eV": 14, "1.5 eV": 8.3, "2 eV": 7.7, "3 eV": 20, "5 eV": 4.2}, "colour_CIELAB": {"L*": 68, "a*": 2, "b*": -12, "C*": 12}, "sunlight_absorbed_by_an_opaque_piece_percent": 38, "daylight_through_a_10_nm_film_percent": 39, "width_of_hyperbolic_range_eV": 0.0, "absorption_of_a_small_sphere_in_water_um2_per_um3": {"400 to 700 nm": 16, "700 to 1350 nm": 8.0}, "mean_interband_ε2_from_800_to_2500_nm": 24}, "structure": {"cell": {"a": 4.372, "c": 6.354}, "sites": [["Li", "1a", 0, 0, 0], ["Li", "1c", 0.5, 0.5, 0.5], ["Li", "2g", 0, 0.5, 0.2528], ["Ag", "1b", 0.5, 0.5, 0], ["Ga", "1d", 0, 0, 0.5], ["Al", "2g", 0, 0.5, 0.7498]], "relaxed_in": "r²SCAN", "starting_structure": "a calculated one from the Open Quantum Materials Database"}, "ground_state": {"method": "r²SCAN", "program": "dft", "energy_above_hull_meV_per_atom": 0, "magnetic_order": "none"}, "notes_on_the_results": {"notes": ["The free electrons' plasma energy is 5.85 eV (6.0 across c and 5.6 along c). The mean ε₁ first rises through zero at 1.88 eV, but with an ε₂ of 5.3 that is too damped to count as a plasmon. The lowest zero that is sharp, or has little loss, is the plasmon at 12.04 eV. By axis, the lowest plasmons are: none under 8 eV (a zero at 1.83 eV is too damped) across c and 2.03 eV along c.", "Up to 8 eV, the mean ε₂ of the transitions between bands has local peaks of 70 at 0.4 eV and 20 at 3.0 eV. It is already over 1 at 0.3 eV, the lowest energy that is looked at, so no onset is given. A clear window, in which it stays under 1 just above the plasmon, is looked for only where the plasmon lies under 5 eV.", "At 633 nm, by axis, ε is 4.9 + 8.9i across c and −2.4 + 3.4i along c. Depending on the polarisation, it reflects 34% across c and 47% along c, a contrast of 13 points.", "Between 0.5 and 5 eV, a small sphere of it in water absorbs with its most prominent peak at 1.78 eV, where its cross-section for each volume is 30 μm² per μm³ and ε is −2.3 + 5.4i for the polarisation that absorbs most. By 5 eV that cross-section has risen further, to 90. The sphere's plasmon needs ε₁ near −3.5 and a small ε₂.", "From 1.83 eV to 2.03 eV, ε₁ is negative for one polarisation and positive for another, and that is the widest of several such stretches. But to count as hyperbolic it has to be larger in size than ε₂ in both, and no such range is 0.05 eV wide. Within that stretch it comes nearest at 1.96 eV, where ε is 4.9 + 9.0i across c and −2.4 + 3.4i along c."]}, "run_times": {"this_property": ["r²SCAN single point with independent-particle optics (8 atoms, 490 k-points, 245-point k-mesh for the optics, 64 bands, k·p interpolation between the k-points): 55 s on 4 vCPUs (Intel Xeon)."]}}